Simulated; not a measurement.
{"title": "A matched pair for the selective deposition of SiGe or Ge: GeH₄, with no inhibitor, on Cl-terminated Si and on SiO₂", "precursor": "GeH₄ [germane]", "series": ["Selective deposition: GeH₄ [germane], with no inhibitor, on two surfaces. The first is each member in turn, and the second is amorphous SiO₂ with 4.1 OH per nm²", "Selective deposition: each precursor, with no inhibitor, on two surfaces. The first is Si(100)-(2×1), with one Cl on each dimer atom, and the second is amorphous SiO₂ with 4.1 OH per nm²"], "method": "Plane-wave PAW DFT, on periodic slabs. Learned potentials quenched any glass and proposed the poses and paths, and r²SCAN+rVV10 refined the lowest, so it gives the structures, bond lengths and charges. The other functionals' energies are single points on those structures, with hybrids only where the slab has a gap. A lower pose or path may exist, and only a few sorts of first reaction were searched.", "known_errors": "Such calculations failed our test of whether they predict a measured selectivity. A kinetic rule, which we fixed beforehand, turned their energies into a call of growth on one surface, on the other, or with no selectivity. It was right for 22 of 50 published cases (44%), where always saying “no selectivity” is right for 25. Of the 25 selective cases it got 6 and had 3 backwards, and it called 9 of the other 25 selective. Where all the functionals agreed it was right for 19 of 38. On 24 further cases it got 11, as does that same guess. This tests the slabs, the energies and that rule together, and says nothing of any one energy's accuracy. The simpler comparisons of rates that are given here weren't tested themselves, and neither they nor the methods' agreement should be read as a forecast of whether or where a film grows. Each surface is one small, ideal patch, which is taken to stay as it is. A rate is that of the most reactive site that was found, however scarce, so a face with few such sites can seem as reactive as one with many. Steps, grain boundaries, dirt, later reactions, the precursor's decomposition in the gas and the growth of nuclei are left out, so a ratio of first steps' rates isn't a film's selectivity. This method's transition states missed our check against measurements: r²SCAN+rVV10 put 18 of 19, mostly of small molecules on silicon and metals, lower against the gas than experiments do, and was off by 0.38 eV on average (76% of their mean size, or 3.7 decades in a rate at 250 °C), and rev-vdW-DF2 by 0.30 eV (59%). A second check judged r²SCAN+rVV10's mean errors by pass marks that we fixed beforehand. Its measurements are mostly of small molecules, and its desorptions mostly of weakly bound ones, near 200 K. The 55 free-energy barriers to desorption from metals were 22% off, mostly too high, which passes, but is no better than guessing one value for all (rev-vdW-DF2 was 30% off, mostly too low, and misses). Without Au and Ag r²SCAN+rVV10's error is 32%, which would miss. The 31 on bare oxides and graphite were 18% off, which passes (rev-vdW-DF2 was 29% off, and misses). The 20 prefactors of desorption were 1.5 decades off, mostly too high, which only just passes, but is no better than guessing one value for all. The 16 free-energy barriers to a first reaction on metals were 26% off, mostly too low, which misses (rev-vdW-DF2 was 26% off, mostly too low, and misses). The 14 free-energy barriers to a layer's decomposition on metals were 51% off, mostly too high, which misses, and is no better than guessing one value for all (rev-vdW-DF2 was 50% off, and misses). The worst was four times too high, in a perfect layer that left its fragments no free site, and 3 more layers gave no value. The 10 chances that a precursor reacts at a collision were 4.2 decades off, too high in 8, which misses, and is no better than guessing one value for all (rev-vdW-DF2 was 4.0 decades off, too high in 8, and misses). About half of those references are our estimates from the dose that saturates a face, whereas the calculation is for its best site. The 12 chances that H₂ or CH₄ reacts at a collision with a metal were 1.6 decades off, too high in 12, which passes (rev-vdW-DF2 was 1.0 decades off, too high in 10, and passes). The 43 full layers' densities were 27% off, which misses. On metals the outcome was right for 42 of 43 molecules that react on heating, and 18 of 27 that leave whole, which misses. Another 5 of its slowest cases hadn't ended. No rate was checked for a precursor of Mo, Ru or Hf, on a native oxide, or for any precursor on a layer. The SiO₂ slab isn't in its lowest form. The values here count from the slab as it was prepared, unless they say otherwise.", "definitions": "Energies are electronic ones, in eV, with no zero-point term. A binding energy, a top and a reaction energy count from the surface and the molecule apart, and are negative where they lie lower. A reaction's top is its highest saddle, or what stands in for one, and its products may lie higher still. Its barrier is that top above the whole molecule's bound state, as it's given. No barrier was searched between that state and the gas or a path's start, so the desorption barrier is taken as the binding's size. A reaction's values are those of the site where its path was followed, and its product may lie lower at another. A table of the fastest reaction's rates takes each method's own fastest at each temperature. A star marks what is bound to the surface, and ·H a molecule or ligand that has taken up a hydrogen.", "rates": {"about": "Rates are by transition-state theory, from each named method's energies on r²SCAN+rVV10's structures, with a value for each temperature. The spread is the range of the methods' logarithms. rev-vdW-DF2 and optB88-vdW are close kin, so their agreement shows little. Gases are ideal, with their translation, rigid rotation, symmetry number and spin. Calculated vibrations are r²SCAN+rVV10's harmonic ones, of the whole molecule and of the surface's light atoms that it engages. A small imaginary one counts as real, and any under 50 cm⁻¹ is raised to that. Estimated vibrations come from a rule of ours, which turns a gas's rigid motions into soft vibrations and is fitted to calculated ones, so their prefactors are only typical ones. On 919 calculated states, most of them outside that fit, it misses the free energy's thermal part by 12% on average (about 13-fold in a rate at 280 °C), and by far more with bulky ligands, so it's shifted to match a like calculated state where there is one. Every site is taken to cover 0.2 nm², to match the calculated one, to ignore its neighbours and to trap each molecule that strikes it while it's empty. Desorption follows from that by detailed balance. “At once” marks a constant over kT/h, about 10¹³ s⁻¹, where this theory fails and no spread is given. A reaction's rate is how fast an unreacted site is converted for good, if that were its only reaction. A product can fall back until its by-product leaves, or until a further step uses it up, which is assumed to take a second. Only the time that a site spends unreacted is counted, so a rate can exceed that step's. The rate includes the wait for a molecule, so it can't exceed the collisions, and methods that all reach that limit may still differ on the barrier. Tunnelling, other conformers and a weakly bound molecule's free gliding are left out, so the spread isn't the whole error. These are single steps on an ideal face, and not rates of growth.", "celsius": [400, 500, 600], "pressures_Pa": {"precursor": 10}}, "surfaces": {"Cl-terminated Si": {"is": "Si(100)-(2×1), with one Cl on each dimer atom", "slab's_band_edges_from_the_vacuum_eV": {"r²SCAN+rVV10": {"highest_filled": -6.22, "lowest_empty": -4.71}, "HSE06-D3(BJ)": {"highest_filled": -6.55, "lowest_empty": -4.6}}}, "SiO₂": {"is": "amorphous SiO₂ with 4.1 OH per nm²", "note": "This is one patch of 1.5 nm² of one glass, whose sites differ from each other and from other patches'. It has strained small rings, and hollows about 5 Å deep.", "its_form_here": "These are the values of another form of the surface, 0.02 eV below the prepared one in r²SCAN+rVV10, to which it relaxed once a molecule was taken off.", "slab's_band_edges_from_the_vacuum_eV": {"r²SCAN+rVV10": {"highest_filled": -7.92, "lowest_empty": -1.73}, "HSE06-D3(BJ)": {"highest_filled": -8.86, "lowest_empty": -1.55}}}}, "precursor_on_the_clean_surfaces": {"Cl-terminated Si": {"cell": "1.18 nm², 80 atoms before the gas, 2×2 k-points and 510 eV", "whole_molecule": {"held_by": "no bond or hydrogen bond, going by distances", "shortest_distances_Å": {"its Ge to the face's Cl": 3.71}, "binding_energy_eV": {"r²SCAN+rVV10": -0.14, "rev-vdW-DF2": -0.13, "optB88-vdW": -0.19, "HSE06-D3(BJ)": -0.18, "ωB97M-V": -0.16, "spread": "0.06 eV (43%)"}, "vibrations": "calculated", "desorption": {"log10_prefactor_per_second_at_500_C": 12.8, "log10_rate_constant_per_second": {"r²SCAN+rVV10": [13.0, 13.0, 13.0], "rev-vdW-DF2": [13.1, 13.0, 13.0], "optB88-vdW": [12.6, 12.6, 12.6], "HSE06-D3(BJ)": [12.7, 12.7, 12.7], "ωB97M-V": [12.8, 12.8, 12.8], "spread": [0.5, 0.4, 0.4]}}}, "fastest_reaction_by_r²SCAN+rVV10_at_500_C": {"equation": "Cl* + GeH₄ → H* + GeH₃Cl", "sort": "a swap of its H for the face's Cl", "lengths_at_its_top_Å": {"Cl–Si, parting": 2.47, "Ge–H, parting": 1.84, "Ge–Cl, forming": 2.59, "H–Si, forming": 1.59}, "barrier_eV": {"r²SCAN+rVV10": 1.66, "rev-vdW-DF2": 1.53, "optB88-vdW": 1.54, "HSE06-D3(BJ)": 1.6, "ωB97M-V": 1.7, "spread": "0.17 eV (10%)"}, "top_eV": {"r²SCAN+rVV10": 1.52, "rev-vdW-DF2": 1.4, "optB88-vdW": 1.35, "HSE06-D3(BJ)": 1.42, "ωB97M-V": 1.54, "spread": "0.19 eV (12%)"}, "reaction_energy_with_the_by_product_in_the_gas_eV": {"r²SCAN+rVV10": 0.25, "rev-vdW-DF2": 0.24, "optB88-vdW": 0.26, "HSE06-D3(BJ)": 0.27, "ωB97M-V": 0.24, "spread": "0.03 eV (12%)"}, "desorption_barrier_of_the_by_product_eV": {"r²SCAN+rVV10": 0.19, "rev-vdW-DF2": 0.17, "optB88-vdW": 0.25, "HSE06-D3(BJ)": 0.24, "ωB97M-V": 0.21, "spread": "0.08 eV (42%)"}, "vibrations": "calculated", "log10_prefactor_per_second_at_500_C": 11.0}, "log10_rate_of_the_fastest_reaction_per_site_per_second": {"r²SCAN+rVV10": [-9.9, -8.4, -7.1], "rev-vdW-DF2": [-9.0, -7.6, -6.4], "optB88-vdW": [-8.6, -7.2, -6.1], "HSE06-D3(BJ)": [-9.2, -7.7, -6.5], "ωB97M-V": [-10.1, -8.5, -7.2], "spread": [1.5, 1.3, 1.1]}, "other_reactions": [{"equation": "GeH₄ → GeH₃* + H*, opening one of the face's Si–Si bonds", "doubts": ["Its top is the highest structure on the lowest way through all that DFT's search calculated, and may be no true saddle."], "r²SCAN+rVV10": {"top_eV": 1.99, "reaction_energy_eV": 0.41}, "notes_on_the_results": {"doubts": ["At 500 °C its product mostly falls back."]}}]}, "SiO₂": {"cell": "1.45 nm², 101 atoms before the gas, 1×1 k-points and 540 eV", "whole_molecule": {"held_by": "no bond or hydrogen bond, going by distances", "shortest_distances_Å": {"its Ge to the face's O": 3.25}, "bader_charge_of_the_bound_molecule_e": 0.02, "binding_energy_eV": {"r²SCAN+rVV10": -0.32, "rev-vdW-DF2": -0.29, "optB88-vdW": -0.42, "HSE06-D3(BJ)": -0.41, "ωB97M-V": -0.36, "spread": "0.13 eV (41%)"}, "vibrations": "calculated", "desorption": {"log10_prefactor_per_second_at_500_C": 13.8, "log10_rate_constant_per_second": {"r²SCAN+rVV10": [12.7, 12.8, 12.9], "rev-vdW-DF2": [12.9, 13.0, 13.1], "optB88-vdW": [11.9, 12.1, 12.3], "HSE06-D3(BJ)": [12.0, 12.2, 12.4], "ωB97M-V": [12.3, 12.5, 12.7], "spread": [1.0, 0.9, 0.8]}}}, "fastest_reaction_by_r²SCAN+rVV10_at_500_C": {"equation": "O–H* + GeH₄ → O–GeH₃* + H₂", "sort": "exchange of its H with the face's O–H", "lengths_at_its_top_Å": {"O–H, parting": 1.84, "Ge–H, parting": 2.18, "H–H, forming": 0.78, "Ge–O, forming": 2.75}, "barrier_eV": {"r²SCAN+rVV10": 1.7, "rev-vdW-DF2": 1.58, "optB88-vdW": 1.61, "HSE06-D3(BJ)": 1.82, "ωB97M-V": 1.8, "spread": "0.24 eV (14%)"}, "top_eV": {"r²SCAN+rVV10": 1.38, "rev-vdW-DF2": 1.29, "optB88-vdW": 1.19, "HSE06-D3(BJ)": 1.41, "ωB97M-V": 1.44, "spread": "0.25 eV (18%)"}, "reaction_energy_with_the_by_product_in_the_gas_eV": {"r²SCAN+rVV10": -0.23, "rev-vdW-DF2": -0.19, "optB88-vdW": -0.32, "HSE06-D3(BJ)": -0.18, "ωB97M-V": -0.24, "spread": "0.14 eV (61%)"}, "desorption_barrier_of_the_by_product_eV": {"r²SCAN+rVV10": 0.06, "rev-vdW-DF2": 0.05, "optB88-vdW": 0.08, "HSE06-D3(BJ)": 0.07, "ωB97M-V": 0.07, "spread": "0.03 eV"}, "vibrations": "calculated", "log10_prefactor_per_second_at_500_C": 11.3}, "log10_rate_of_the_fastest_reaction_per_site_per_second": {"r²SCAN+rVV10": [-9.4, -8.0, -6.9], "rev-vdW-DF2": [-8.7, -7.4, -6.3], "optB88-vdW": [-7.9, -6.7, -5.7], "HSE06-D3(BJ)": [-9.6, -8.2, -7.0], "ωB97M-V": [-9.8, -8.3, -7.2], "spread": [1.9, 1.6, 1.5]}, "other_reactions": [{"equation": "GeH₄ → GeH₃* + H*, with the H going to the face's O, opening one of the face's Si–O bonds", "r²SCAN+rVV10": {"top_eV": 2.11, "reaction_energy_eV": 0.47}, "notes_on_the_results": {"doubts": ["At 500 °C its product mostly falls back."]}}]}}, "comparison": {"about": "These are calculated steps on ideal slabs, and no forecast of whether or where a film grows, even where the methods agree. A rule that we built on such steps called 22 of 50 published cases of selective deposition rightly (44%), where always saying “no selectivity” gets 25. What follows comes from the same states as the rates above. The precursor's uptake is how often an empty site gains it for at least a second. Where the bound molecule stays that long, every collision is assumed to count, less any that a calculated saddle before that state turns back. Otherwise it's the collisions times the chance of its likeliest reaction that leaves its central atom there. It has a range where a product can fall back or carry that atom off, or where the whole molecule, if it ignored its neighbours, would fill most sites but leaves within a second, as the further step that uses that state up takes a second or no time. Where r²SCAN+rVV10 has a by-product leave within that second, its calculated exit is the further step, and gives no range.", "log10_of_the_precursor's_uptake_on_Cl-terminated Si_over_that_on_SiO₂": {"r²SCAN+rVV10": ["-5.6 to -0.5", "-6.5 to -0.4", "-7.2 to -0.3"], "rev-vdW-DF2": ["-6.4 to -0.4", "-7.2 to -0.2", "-7.8 to -0.1"], "optB88-vdW": ["-6.6 to -0.7", "-7.3 to -0.5", "-8.0 to -0.4"], "HSE06-D3(BJ)": ["-4.3 to 0.4", "-5.4 to 0.5", "-6.2 to 0.5"], "ωB97M-V": ["-4.8 to -0.3", "-5.3 to -0.1", "-6.2 to -0.1"], "spread": [2.3, 2.0, 1.8]}, "at_500_C": "By r²SCAN+rVV10, on Cl-terminated Si the precursor is taken up by reacting (GeH₄ → GeH₃* + H*, opening one of the face's Si–Si bonds), at under 10^-10 s⁻¹, or at about 10^-8 s⁻¹ if the product of another path (Cl* + GeH₄ → H* + GeH₃Cl), which can fall back or desorb, is used up at once. On Cl-terminated Si the top is approximate, so the rate is rough. On SiO₂ the precursor is taken up by reacting (O–H* + GeH₄ → O–GeH₃* + H₂), at about 10^-8 s⁻¹. Its calculated uptake is left undecided between the two by all 5 methods. It's under 10^-4 s⁻¹ on both by all 5 methods."}, "run_times": {"about": "Measured hours of all the calculations that this pair draws on, most of which other records share. A card is a GPU.", "programs": ["dft", "dft", "PET-MAD-S 1.6.0", "simple-dftd3 1.7"], "r²SCAN+rVV10": {"core_hours": 82.37}, "rev-vdW-DF2": {"core_hours": 6.64}, "optB88-vdW": {"core_hours": 7.38}, "HSE06-D3(BJ)": {"core_hours": 38.7}, "ωB97M-V": {"core_hours": 82.39, "card_hours": 0.01}, "searches, and other runs": {"core_hours": 75.1, "card_hours": 0.08}}}